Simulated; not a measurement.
{"formula": "Nd(SO4)Cl", "space_group": "P2_1/c", "property": "refractive index and optical absorption", "method": {"name": "r²SCAN by independent particles, moved to HSE06's gap, without excitons, local fields, phonons or spin–orbit coupling", "program": "our DFT code", "known_error": "We have no test with 4f electrons held in the core, and in our tests on 54 other crystals with direct gaps over 1.2 eV, it missed the refractive index measured below the gap by 3% on average."}, "notes": ["The 4f electrons of Nd are held in the core, so every transition from or to them is missing, and the real crystal can absorb light below these onsets.", "The onsets share the error of HSE06's gap. In our tests on 19 crystals other than halides to which it gave over 6 eV, HSE06 missed the measured gap, mostly an edge of absorption, by 0.65 eV on average, and was usually too narrow.", "The remaining notes are on the crystal's structure and ground state.", "Nd is calculated as trivalent, with its 4f electrons held in the core, so their moment and levels are left out. Its PAW file is pslibrary's, regenerated with an added f projector that was set by agreement with VASP.", "The gap in r²SCAN is usually too narrow, but the 4f levels that are left out, above all Pr's and Tb's, can really lie inside a wide gap, and make the real one narrower still."], "structure": {"cell": {"a": 6.655, "b": 8.06, "c": 8.545, "beta": 114.12}, "sites": [["Nd", "4e", 0.1129, 0.1954, 0.2235], ["S", "4e", 0.2787, 0.5826, 0.0662], ["Cl", "4e", 0.2322, 0.0364, 0.9721], ["O", "4e", 0.1279, 0.6864, 0.1136], ["O", "4e", 0.1749, 0.581, 0.8727], ["O", "4e", 0.2903, 0.089, 0.6259], ["O", "4e", 0.4963, 0.6571, 0.1264]], "relaxed_in": "r²SCAN", "starting_structure": "a guess, made by putting other elements into another crystal's structure, and relaxing or resizing it with learned potentials"}, "values": {"refractive_index_at_long_wavelengths": 1.78, "electronic_permittivity": 3.16, "refractive_index_at_589_nm": 1.8, "refractive_index_at_589_nm_by_polarisation": {"at 13° from a": 1.79, "at 37° from c": 1.79, "along b": 1.82}, "birefringence_at_long_wavelengths": 0.03, "birefringence_at_589_nm": 0.032, "abbe_number": 53, "onset_of_direct_absorption_at_1_per_μm_eV": 6.72, "onset_above_band_gap_eV": 0.46, "onset_of_direct_absorption_at_10_per_μm_eV": 7.04, "direct_absorption_at_589_nm_per_μm": 0, "efficiency_of_an_ideal_solar_cell_0.5_μm_thick_by_direct_absorption_percent": 0.0}, "ground_state": {"method": "r²SCAN", "program": "our DFT code", "energy_above_hull_meV_per_atom": 0, "magnetic_order_without_4f_moments": "none"}, "notes_on_the_results": {"notes": ["Every transition is moved up by 0.93 eV, which makes the least direct gap 6.26 eV, as in HSE06. That is also its band gap.", "The transition across r²SCAN's least direct gap, at Γ, is forbidden or nearly so: its Kane energy 2|p|²/m is under 0.01 eV. The first transition at that point whose mean Kane energy is 1 eV or more lies 0.55 eV higher.", "Direct absorption that is under 1 per μm, but can still matter in a thick piece, begins at the least direct gap of 6.26 eV.", "Some polarisation reaches 1 per μm at 6.69 eV, and at 6.81 eV all of them do, a spread of 0.12 eV. The first polarisation lies perpendicular to the bc plane and the last at 16° from c, 73° apart.", "Up to 13 eV, the mean ε₂, smoothed by 0.1 eV, has peaks of 4.9 at 8.8 eV and 3.4 at 11.7 eV."]}, "run_times": {"this_property": ["Our DFT code, HSE06 single point with band energies (28 atoms, 20 k-points, bands at 6 k-points): 6.9 min on 16 vCPUs (Intel Xeon).", "Our DFT code, r²SCAN single point with independent-particle optics (28 atoms, 48 k-points, 24-point k-mesh for the optics, 204 bands, k·p interpolation between the k-points): 56 s on 16 vCPUs (Intel Xeon).", "Our DFT code, r²SCAN single point with independent-particle optics (28 atoms, 48 k-points, 1 k-point for the optics, 75 empty bands): 37 s on 16 vCPUs (Intel Xeon).", "Together these used 2.3 vCPU-hours."]}}